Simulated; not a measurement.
{"formula": "BaSi6ON8", "space_group": "Imm2", "property": "point defect", "of": {"defect": "P on Si's site", "site": ["Si", "8e", 0.1959, 0.3406, 0.9653]}, "method": {"name": "r²SCAN supercell at one k-point, searched from several starting structures in PBEsol, corrected for its size, and set against HSE06's band edges", "program": "VASP 6.6.1, with our DFT code for the band edges and the permittivity, and pydefect 0.10.1 for the correction", "known_error": "Twenty donors' levels were 0.15 eV from measured ones on average, but the seven deeper than 0.1 eV were 0.4 off and the worst 1.4; formation energies were 0.5 eV off for Schottky and Frenkel pairs, nearly all in halides, and a like calculation of neutral oxygen vacancies was 0.8 eV off."}, "notes": ["Only the nearest neighbours are listed, so longer bonds may be left out.", "The remaining notes are on the crystal's structure and ground state.", "The gap in r²SCAN is typically 20 to 30% too narrow, by our tests."], "caution": "Some of these results are doubtful; see the notes after them.", "values": {"stable_charges": null, "transition_levels": null, "formation_energy_with_fermi_level_at_valence_band_top_eV": null, "formation_energy_with_fermi_level_in_mid_gap_eV": null}, "structure": {"cell": {"a": 8.12, "b": 9.717, "c": 4.841}, "sites": [["Ba", "2a", 0, 0, 0], ["Si", "4d", 0, 0.339, 0.4615], ["Si", "8e", 0.1959, 0.3406, 0.9653], ["O", "2b", 0, 0.5, 0.379], ["N", "4c", 0.2282, 0, 0.4356], ["N", "4d", 0, 0.3121, 0.8111], ["N", "8e", 0.1747, 0.2776, 0.3037]], "relaxed_in": "r²SCAN", "starting_structure": "a calculated one from the Materials Project"}, "ground_state": {"method": "r²SCAN", "program": "our DFT code", "energy_above_hull_meV_per_atom": 0, "magnetic_order": "none"}, "notes_on_the_results": {"notes": ["Charges from +1 to −3 were calculated, in a supercell of 64 atoms whose images lie 9.5 Å apart. There, at one mean-value k-point, away from Γ, VASP relaxed 18 defect structures with PBEsol, and then, with r²SCAN, the best at each charge that the defect held. A relaxation stops, often at its first step in the second functional, once it is predicted to gain under 4 meV more in the first or 8 meV in the second, and that gain is counted. One that runs out of steps may have up to 50 meV left. The size correction (after Kumagai and Oba) uses a static permittivity of 11.3 to 11.9 by axis. Of two sites it is on the one that is lowest at a charge of +1, by 0.27 eV in PBEsol. Its other charges were started only there, and on another site its levels may differ.", "The band edges are HSE06's, by our DFT code, 5.6 eV apart. Aligned by the mean electrostatic potential, HSE06's valence-band top lies 0.66 eV below r²SCAN's, and its conduction-band bottom 0.19 eV above r²SCAN's, whose gap is 4.77 eV with the supercell's settings. Unless it is said below, a deep level stays put while those edges move, so its depth changes by that edge's shift.", "The defect's levels aren't settled, since at a charge of −3 the whole cell rearranged. Started from the same rearrangement, the perfect supercell gains nothing that matters in PBEsol, so the rearrangement is the defect's own, and reaches too far for this cell.", "The study goes on without counting those runs of the defect, so none of the numbers below is settled. As the Fermi level rises through the gap, the defect's charge goes from +1 to −1, then −2, then −3. (+1/−1) lies 4.26 eV above the valence-band top and 1.36 eV below the conduction-band bottom. It takes more than one electron at once, but there the charge 0 lies 0.00 eV higher with its electron self-trapped (and its self-interaction taken out), so near that a negative U isn't shown. (−1/−2) lies 4.50 eV above the valence-band top and 1.12 eV below the conduction-band bottom. (−2/−3) lies 5.35 eV above the valence-band top and 0.28 eV below the conduction-band bottom. A missing state could only deepen the donor level.", "At a charge of +1, it has 4 N at 1.59 to 1.70 Å, where Si had 4 N at 1.67 to 1.78 Å. At a charge of −1, it has 3 N at 1.66 to 1.83 Å, where Si had 4 N at 1.67 to 1.78 Å (of which 1 N is now 2.63 Å away), and one N atom has moved 0.9 Å away from the defect's site. At a charge of −2, with one unpaired electron and 45% of the atoms' spin on one P, it has 2 N at 1.61 to 1.75 Å, where Si had 4 N at 1.67 to 1.78 Å (of which 2 N are now 2.71 to 3.36 Å away), and lies 1.4 Å off the site. At a charge of −3, it has 2 N at 1.77 to 1.98 Å, where Si had 4 N at 1.67 to 1.78 Å (of which 2 N are now 2.62 to 2.93 Å away), and lies 0.9 Å off the site, and one N atom has moved 1.1 Å away from the defect's site.", "Formation energy, not settled: 0.91 eV with the Fermi level in mid-gap (−1.91 eV at the valence-band top and −0.39 eV at the conduction-band bottom), under the conditions of growth that favour the defect most, with chemical potentials, counted from the elements at 0 K, of −0.21 eV for P and −1.61 eV for Si, in equilibrium with solid Si₃N₄ from the Materials Project, solid BaP₃ from the Materials Project, solid BaP₂N₄ from the Materials Project and solid Ba₃(PO₄)₂ from the Materials Project. Where the energy is below zero, the defect would form until it had moved the Fermi level.", "At a charge of 0 the defect can capture a hole from the valence-band top, which frees 4.27 eV. Its luminescence isn't settled, since its levels aren't, so these numbers are only for information. The atoms then move, by 3.8 amu^½ Å in mass-weighted distance, and give 2.66 eV to phonons, so the emission peaks at 1.61 eV. Of that relaxation, 0.32 eV is the correction for the cell's size, mostly for the ions' polarisation beyond it. The motion and its forces are only those within the cell. By the forces that set off that motion, the phonons' mean energy is 57 meV, and so the Huang–Rhys factor is 47. That makes the band 0.92 eV wide at half its height in the cold, and 1.02 eV at 300 K. The two states' parabolas cross 0.24 eV up, which is the classical barrier to capture without light. Any error in HSE06's gap passes into these energies. This capture is at the level (+1/0), 4.27 eV above the valence-band top and 1.35 eV below the conduction-band bottom. That isn't among the levels above, since the state at a charge of 0 misses being stable by 0.00 eV where it comes nearest. In that state the electron traps itself. 35% of its orbital is on one P, with 46% in all on two N nearby. The P's 4 bonds to N, of 1.59 to 1.70 Å, lengthen by between 0.04 and 0.50 Å. The P moves 0.21 Å relative to those neighbours.", "At a charge of −3 at least one starting structure didn't settle, or rearranged the whole cell, and is left out. That near the conduction-band bottom, and at so high a charge, (−2/−3) may not lie in the gap at all, given the error of the correction for the cell's size.", "These further numbers aren't settled. Another state at a charge of −3 isn't counted, since the whole cell rearranged. If it is counted, then by r²SCAN's own states, at +1, 0, −1, −2 and −3, without the trapped one, (−2/−3) lies 0.39 eV below the conduction-band bottom."]}, "run_times": {"this_property": ["Our DFT code, r²SCAN single point (16 atoms, 45 k-points): 7 s on 4 vCPUs (AMD EPYC).", "Our DFT code, HSE06 single point with band energies (16 atoms, 32 k-points, bands at 3 k-points): 35 s on 16 vCPUs (AMD EPYC).", "Our DFT code, r²SCAN single point with band energies (16 atoms, 108 k-points, bands at 4 k-points): 18 s on 4 vCPUs (AMD EPYC).", "Our DFT code, r²SCAN DFPT Γ-point phonons, permittivity and Born charges with their ground state (16 atoms, 45 k-points, further k-points of its own for the field's response): 31 s on 16 vCPUs (AMD EPYC).", "pydefect, finite-size charge corrections, 26 runs: 1 to 3 s each on 4 vCPUs (AMD EPYC), summing to 45 s.", "Its runs, timed or not, include those on the perfect crystal, and any on an element, but not those behind its hull of competing phases."]}}